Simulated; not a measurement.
{"formula": "Ba3OsN3", "space_group": "P6_3/m", "property": "a calculation that gave no result", "of": {"calculation": "magnetocrystalline anisotropy", "settings": {"functional": "r2SCAN", "self-consistent": true}}, "method": {"name": "magnetocrystalline anisotropy, for the crystal as relaxed in r²SCAN", "program": "dft"}, "notes": ["The remaining notes are on the crystal's structure and ground state.", "The magnetic orders were compared without spin–orbit coupling, which is strong on Os, and can change which is lowest.", "r²SCAN can choose the wrong magnetic order, or give one to a crystal that really has none."], "caution": "The crystal's structure or ground state is in some doubt; see the notes after the results.", "structure": {"cell": {"a": 8.165, "c": 5.636}, "sites": [["Ba", "6h", 0.3631, 0.1015, 0.25], ["Os", "2c", "1/3", "2/3", 0.25], ["N", "6h", 0.1161, 0.6832, 0.25]], "relaxed_in": "r²SCAN", "starting_structure": "a calculated one from the Materials Project"}, "ground_state": {"method": "r²SCAN", "program": "dft", "energy_above_hull_meV_per_atom": 0, "magnetic_order": "antiferromagnetic"}, "notes_on_the_results": {"notes": ["The anisotropy is not settled, since letting the spins cant changes it by more than their canting explains, as where the runs fill the orbitals in different ways. The finest k-mesh has 80 points, with a smearing of 0.05 eV.", "The remaining notes are on the crystal's structure and ground state.", "Without a U, the gap in r²SCAN of a compound with moments on an open d shell can be several times too narrow."]}, "run_times": {"this_calculation": ["r²SCAN single point with force-theorem magnetic anisotropy, stopped by an error (14 atoms, 80 k-points, spin-polarised): 65 s on 16 vCPUs (Intel Xeon).", "r²SCAN single point (14 atoms, 80 k-points, spin-polarised): 67 s on 4 vCPUs (Intel Xeon).", "pymatgen, Ewald sums of magnetic dipoles: 1 s on 4 vCPUs (Intel Xeon).", "r²SCAN+SOC single point, 4 runs (14 atoms, 80 k-points): 2.5 to 7.2 min each on 16 vCPUs (Intel Xeon), summing to 20 min.", "Together these used 5.7 vCPU-hours."]}}